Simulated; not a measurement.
{"formula": "FrRbSe2", "space_group": "P-62m", "property": "electric field gradients and quadrupole couplings", "method": {"name": "r²SCAN+rVV10", "program": "dft", "known_error": "In our tests on 74 crystals, 83 quadrupole couplings of various elements lay typically 10% from the measured ones, and within 25% four times in five, though small ones can be far off."}, "notes": ["The gradients are for atoms at rest. Vzz is the tensor's principal value of largest size. A coupling is the size of eQVzz/h, for the isotope's tabulated quadrupole moment Q (Stone, IAEA, INDC(NDS)-0833, 2021). A site's number counts its element's sites in the structure's order.", "We haven't compared a gradient at Fr with measurement, so the known error doesn't cover it.", "The values leave out spin–orbit coupling.", "The remaining notes are on the crystal's structure and ground state.", "Nearly all the compounds of Fr from which the hull is built are copies of like elements' compounds, so a missing competing phase is likelier than usual.", "The gap in r²SCAN+rVV10 is typically 20 to 30% too narrow, by our tests.", "With spin–orbit coupling a gap in r²SCAN+rVV10 is usually too narrow, so it needn't be nearer the real one than the gap without."], "values": {"sites": {"Fr": {"Vzz_1e21_V_per_m2": -3.79, "asymmetry": 0.05}, "Rb": {"Vzz_1e21_V_per_m2": -0.77, "asymmetry": 0.67, "Vzz_axis": "at right angles to c", "isotope": "87Rb", "quadrupole_coupling_size_MHz": 2.48, "highest_NQR_line_MHz": 1.33}, "Se1": {"Vzz_1e21_V_per_m2": 62.5, "asymmetry": 0.0}, "Se2": {"Vzz_1e21_V_per_m2": 61.3, "asymmetry": 0.0}}}, "structure": {"cell": {"a": 9.464, "c": 6.585}, "sites": [["Fr", "3f", 0.3626, 0, 0], ["Rb", "3g", 0.6904, 0, 0.5], ["Se", "2e", 0, 0, 0.1834], ["Se", "4h", "1/3", "2/3", 0.318]], "relaxed_in": "r²SCAN+rVV10", "starting_structure": "a guess, made by putting other elements into another crystal's structure, with its cell estimated from like compounds, by learned potentials and a fit to DFT's volumes"}, "ground_state": {"method": "r²SCAN+rVV10", "program": "dft", "energy_above_hull_meV_per_atom": 26, "magnetic_order": "none"}, "run_times": {"this_property": ["r²SCAN+rVV10 single point with electric field gradients (12 atoms, 96 k-points): 56 s on 4 vCPUs (Intel Xeon)."]}}